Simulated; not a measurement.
{"material": "amorphous SiO₂/largely crystalline HfO₂ with an oxide layer of 50% Gd and 50% Sc, at 3.6×10¹⁴ cations/cm²", "family": "thinner and thicker dipole layers between amorphous silica and largely crystalline hafnia", "design": {"dopant": "Gd", "codopant": "Sc", "share": 50, "cations": 4}, "added_cations_1e14_per_cm2": {"Gd": 1.81, "Sc": 1.81}, "method": "Learned potentials made this structure. NEP89 quenched the two films, and PET-MAD relaxed them, and then, with every mass set to 25 u, melted the middle of the stack at 5000 K, held it at 3200 K for 4.5 ps, cooled it to 1400 K in 9 ps and then to 100 K, and relaxed it. r²SCAN in VASP at 420 eV (PAW, Γ point, dipole correction) then relaxed it for up to 12 steps, towards 0.12 eV/Å. Atoms tagged 0 stayed where the potentials put them, and those tagged 2 moved as one body. A threshold shift is the vacuum step of a blank, which is the same stack with a layer of HfO₂, less this stack's. The learned potential is poor for open 4f shells, so it melted Y in place of Gd, and only the DFT relaxation tells the two apart. There Gd is trivalent, with its 4f electrons held in the core, so their levels are left out of the gap. Our DFT code has no PAW file of Eu, Gd or Yb with 4f in the core, so VASP calculated these cells. The undoped ones are our DFT code's. The blank's layer has as many cations as this one. What HSE06 adds to the blank is taken from a blank with eight. No cell was tested for whether bonds still join the silica to the hafnia.", "check_against_measurements": "At this dose the method failed its check. With La, Al and Y, mean shifts from the blank were 0.165 V off, where predicting no shift gives 0.166, though the three came out in the measured order. From the stack with no layer, which wasn't the check's zero, they were 0.05 V off. The measured values were interpolated or scaled from other doses, and the other elements and quantities are unchecked at this one. Measured with Gd alone, in other stacks: about −0.35 V from a cap of unknown dose, though +0.11 V without the gate's silicon overlayer (Caraveo-Frescas et al., Applied Physics Letters, 2012). Measured with Sc alone, in other stacks: −0.05 V for a whole film of its oxide, with fixed charge taken out (Adachi et al., ECS Transactions 11(4), 157, 2007).", "limits": "There is no silicon channel, gate metal or fixed charge, and the layer was put at the interface by hand. The potentials have no explicit long-range electrostatics. PET-MAD's energies favour large dipoles more than r²SCAN's do, so it probably exaggerates differences between layers. The slab's free faces can set its gap. The melt's height is fixed by an assumed volume for each oxide, which the added thickness mostly repeats.", "note": "This is one small glass. Its step scatters from glass to glass by 0.6 to 1.2 V, depending on the layer, so only the mean of many is a prediction. A state's shares are of its weight inside VASP's PAW spheres, and another division would give other shares.", "zero_of_the_shifts": "The blank only adds HfO₂ to HfO₂, which should shift nothing, yet its vacuum step lies 0.21 ± 0.05 V from that of the stack with no layer, for an unknown cause. So the zero of these shifts is unsure by about that much, and those from the blank were mostly more negative than the measured ones. This layer's mean shift is negative from the blank and positive from the stack with no layer, so the calculation doesn't show which way it moves a threshold.", "threshold_shift_of_all_cells_V": {"mean": -0.132, "standard_error": 0.083, "cells": 128, "mean_from_the_stack_with_no_layer": 0.081}, "r2SCAN": {"vacuum_step_hafnia_less_silica_eV": 0.187, "slab_gap_eV": 2.811, "highest_filled_state_shares": {"O": 0.93, "Si": 0.0, "Hf": 0.07, "Gd": 0.0, "Sc": 0.0}, "lowest_empty_state_shares": {"O": 0.56, "Si": 0.42, "Hf": 0.0, "Gd": 0.01, "Sc": 0.0}, "threshold_shift_V": -1.889, "largest_force_left_eV_per_angstrom": 0.538, "dopants": {"Gd": {"effective_coordination_number": 5.1, "oxygen_bond_angstrom": 2.295, "share_of_its_oxygens_on_Si": 0.27, "share_of_its_oxygens_on_Hf": 0.82}, "Sc": {"effective_coordination_number": 4.77, "oxygen_bond_angstrom": 2.09, "share_of_its_oxygens_on_Si": 0.2, "share_of_its_oxygens_on_Hf": 0.9}}, "Si_O_Si_bridges": 42, "oxygens_on_one_Si": 11, "O_O_bonds": 0}, "structure_from_the_learned_potentials": {"cell_angstrom": [10.5, 10.5, 28.0], "elements": "O Si Si O O Si Si O O Si O O Si O O O O O Si O O O O O O O O O Si O O Si O O O Si Si O O O Si O O O Si O O Si O O Si Si Si O Si O O O O Si O O Si Si Si O Si Si O O O O O O Hf O Hf Hf O O O O Hf Hf O Hf O O O O O O Hf Hf O O Hf Hf O O Hf O O Hf Hf O O O O Hf Hf O O Hf O O Hf O O O O O Hf O O Hf O Hf O Hf O O O O Hf O O O Hf O O O O Hf Gd Sc O O O O O O Sc Gd", "tags": "0111010000010110100011110101010100000000111101111010001110010101110110011122112221212211122212112211221222211112112111221212121112222212112211211111111111", "positions_angstrom": [[0.079, 10.281, 7.801], [3.635, 6.772, 14.406], [7.195, 5.634, 11.096], [0.79, 3.455, 9.902], [1.404, 2.57, 7.597], [6.236, 3.313, 9.123], [5.028, 10.358, 7.165], [2.867, 2.865, 5.487], [10.083, 4.404, 7.82], [9.795, 4.608, 6.209], [2.537, 8.238, 8.569], [7.004, 4.379, 9.972], [1.362, 2.436, 5.975], [9.077, 8.506, 11.451], [4.514, 0.136, 11.151], [9.0, 10.304, 5.642], [7.614, 6.836, 10.066], [5.268, 10.115, 8.744], [1.043, 3.939, 8.397], [8.203, 4.44, 5.858], [8.618, 9.073, 8.982], [3.159, 6.699, 11.873], [0.845, 9.009, 10.319], [1.181, 6.462, 10.241], [4.459, 1.349, 6.861], [10.335, 10.181, 12.767], [0.972, 0.906, 5.585], [4.606, 8.038, 10.246], [0.024, 10.211, 6.163], [0.546, 2.464, 12.453], [4.045, 9.175, 6.632], [4.302, 1.745, 11.235], [6.815, 3.069, 7.641], [0.403, 8.743, 5.642], [2.076, 5.134, 8.002], [9.358, 0.05, 8.853], [3.682, 5.298, 8.224], [0.218, 3.483, 5.448], [10.279, 6.094, 5.759], [7.656, 1.917, 5.522], [4.409, 6.573, 10.893], [2.643, 7.977, 13.923], [8.126, 5.34, 12.321], [2.762, 2.062, 10.877], [0.621, 7.326, 6.382], [4.156, 5.406, 9.748], [4.71, 2.307, 12.67], [5.232, 9.521, 10.241], [6.733, 9.312, 10.782], [2.228, 7.192, 6.171], [9.337, 9.677, 14.021], [4.264, 2.882, 6.333], [7.805, 0.562, 6.387], [8.265, 0.832, 7.932], [10.204, 9.67, 11.259], [5.279, 2.355, 9.927], [5.72, 6.04, 11.645], [6.435, 10.212, 6.383], [4.238, 3.925, 7.59], [1.683, 5.975, 11.746], [4.31, 6.599, 7.47], [0.636, 6.216, 12.897], [3.308, 7.849, 7.18], [1.511, 3.04, 11.314], [1.141, 7.773, 9.28], [9.728, 0.486, 10.348], [7.058, 3.302, 6.07], [7.963, 8.388, 10.289], [2.174, 4.433, 11.763], [5.545, 3.432, 5.453], [0.199, 7.421, 7.967], [4.261, 5.286, 14.156], [9.788, 7.564, 18.896], [9.882, 3.754, 18.802], [4.405, 3.862, 21.026], [0.523, 3.865, 22.5], [5.85, 8.985, 18.388], [2.976, 6.21, 17.684], [5.82, 5.617, 20.543], [3.29, 5.612, 20.738], [2.965, 0.361, 22.548], [7.56, 6.804, 15.397], [7.068, 2.111, 22.126], [8.732, 7.396, 17.083], [8.542, 5.613, 20.738], [7.069, 9.111, 22.126], [1.977, 10.024, 15.642], [1.854, 7.944, 17.543], [10.47, 2.185, 16.696], [8.214, 7.361, 22.55], [5.774, 3.865, 22.498], [5.818, 2.115, 20.541], [1.364, 8.206, 15.433], [1.82, 9.11, 22.128], [7.721, 9.511, 13.984], [9.622, 3.773, 14.823], [1.819, 5.611, 22.128], [4.406, 7.363, 21.027], [7.366, 4.796, 17.325], [5.633, 3.326, 15.707], [1.819, 2.112, 22.126], [0.523, 0.365, 22.499], [2.026, 0.242, 18.381], [9.656, 3.862, 21.026], [9.655, 7.364, 21.026], [0.523, 7.367, 22.502], [0.568, 2.116, 20.542], [2.258, 2.438, 14.679], [9.746, 0.267, 18.84], [6.051, 5.653, 18.51], [4.232, 2.323, 14.658], [3.292, 9.111, 20.738], [3.792, 1.985, 16.847], [6.075, 9.224, 15.142], [8.215, 0.361, 22.549], [2.212, 4.523, 18.092], [0.312, 2.209, 14.47], [5.051, 3.848, 18.835], [2.964, 7.359, 22.551], [3.291, 2.114, 20.737], [7.142, 7.383, 18.404], [8.541, 9.113, 20.738], [3.379, 0.038, 16.934], [2.965, 3.861, 22.552], [9.829, 5.846, 16.472], [9.655, 0.363, 21.025], [9.949, 9.035, 16.795], [5.678, 2.387, 17.657], [5.106, 0.43, 18.515], [4.404, 0.363, 21.025], [5.773, 0.366, 22.499], [0.57, 5.617, 20.544], [8.541, 2.113, 20.736], [5.772, 7.366, 22.502], [0.548, 9.182, 18.514], [0.57, 9.116, 20.542], [4.911, 0.392, 15.028], [4.845, 5.815, 16.92], [7.07, 5.611, 22.128], [5.82, 9.115, 20.543], [4.525, 7.281, 18.933], [7.685, 2.102, 17.272], [8.215, 3.861, 22.55], [9.161, 3.885, 16.998], [1.314, 2.568, 18.45], [5.936, 5.453, 15.308], [9.607, 0.516, 14.942], [5.096, 7.55, 14.594], [2.593, 6.448, 15.711], [4.639, 8.922, 16.816], [7.214, 9.518, 16.862], [10.028, 8.236, 14.429], [8.994, 0.587, 17.009], [9.358, 5.901, 14.043]]}, "structure_after_r2SCAN": {"cell_angstrom": [10.5, 10.5, 28.0], "elements": "O Si Si O O Si Si O O Si O O Si O O O O O Si O O O O O O O O O Si O O Si O O O Si Si O O O Si O O O Si O O Si O O Si Si Si O Si O O O O Si O O Si Si Si O Si Si O O O O O O Hf O Hf Hf O O O O Hf Hf O Hf O O O O O O Hf Hf O O Hf Hf O O Hf O O Hf Hf O O O O Hf Hf O O Hf O O Hf O O O O O Hf O O Hf O Hf O Hf O O O O Hf O O O Hf O O O O Hf Gd Sc O O O O O O Sc Gd", "tags": "0111010000010110100011110101010100000000111101111010001110010101110110011122112221212211122212112211221222211112112111221212121112222212112211211111111111", "positions_angstrom": [[0.079, 10.281, 7.801], [3.982, 7.332, 14.232], [7.321, 5.665, 11.204], [0.887, 3.486, 9.92], [1.404, 2.57, 7.597], [6.427, 3.336, 9.18], [5.028, 10.358, 7.165], [2.867, 2.865, 5.487], [10.083, 4.404, 7.82], [9.795, 4.608, 6.209], [2.537, 8.238, 8.569], [7.215, 4.371, 10.064], [1.362, 2.436, 5.975], [9.155, 8.667, 11.538], [4.579, 0.19, 11.15], [9.0, 10.304, 5.642], [7.797, 6.861, 10.196], [5.268, 10.115, 8.744], [1.043, 3.939, 8.397], [8.203, 4.44, 5.858], [8.645, 9.078, 9.027], [3.258, 6.828, 11.8], [0.863, 9.06, 10.24], [1.209, 6.498, 10.22], [4.459, 1.349, 6.861], [10.762, 10.281, 12.678], [0.972, 0.906, 5.585], [4.725, 8.05, 10.175], [0.024, 10.211, 6.163], [0.776, 2.56, 12.488], [4.045, 9.175, 6.632], [4.49, 1.815, 11.234], [6.815, 3.069, 7.641], [0.403, 8.743, 5.642], [2.076, 5.134, 8.002], [9.358, 0.05, 8.853], [3.682, 5.298, 8.224], [0.218, 3.483, 5.448], [10.279, 6.094, 5.759], [7.656, 1.917, 5.522], [4.501, 6.601, 10.84], [2.867, 8.403, 13.738], [8.134, 5.509, 12.549], [2.976, 2.24, 10.886], [0.621, 7.326, 6.382], [4.184, 5.42, 9.735], [5.046, 2.418, 12.597], [5.288, 9.556, 10.252], [6.784, 9.349, 10.816], [2.228, 7.192, 6.171], [9.856, 10.086, 14.038], [4.264, 2.882, 6.333], [7.805, 0.562, 6.387], [8.265, 0.832, 7.932], [10.323, 9.77, 11.245], [5.456, 2.354, 9.914], [5.793, 6.023, 11.577], [6.435, 10.212, 6.383], [4.238, 3.925, 7.59], [1.786, 6.13, 11.723], [4.31, 6.599, 7.47], [0.775, 6.528, 12.841], [3.308, 7.849, 7.18], [1.68, 3.148, 11.317], [1.142, 7.794, 9.262], [9.756, 0.547, 10.325], [7.058, 3.302, 6.07], [8.042, 8.438, 10.384], [2.23, 4.584, 11.776], [5.545, 3.432, 5.453], [0.199, 7.421, 7.967], [4.568, 5.827, 14.03], [10.517, 8.204, 18.795], [10.546, 4.301, 18.723], [5.206, 4.446, 20.956], [1.324, 4.448, 22.43], [6.668, 9.521, 18.357], [3.673, 6.799, 17.639], [6.621, 6.201, 20.473], [4.091, 6.196, 20.668], [3.766, 0.944, 22.479], [7.8, 7.52, 15.378], [7.869, 2.695, 22.056], [9.443, 8.12, 17.094], [9.343, 6.196, 20.668], [7.87, 9.694, 22.056], [2.83, 10.509, 15.618], [2.604, 8.536, 17.566], [11.088, 2.675, 16.641], [9.015, 7.944, 22.48], [6.574, 4.449, 22.428], [6.618, 2.698, 20.471], [1.948, 8.826, 15.474], [2.62, 9.693, 22.058], [8.249, 10.029, 13.938], [10.162, 4.259, 14.841], [2.62, 6.194, 22.059], [5.207, 7.946, 20.957], [7.785, 4.971, 17.302], [6.178, 3.843, 15.446], [2.62, 2.695, 22.056], [1.324, 0.948, 22.43], [2.811, 0.824, 18.311], [10.457, 4.446, 20.956], [10.456, 7.947, 20.956], [1.324, 7.95, 22.432], [1.369, 2.699, 20.473], [2.815, 2.84, 14.574], [10.524, 0.865, 18.81], [6.691, 6.177, 18.422], [4.788, 2.618, 14.599], [4.093, 9.695, 20.668], [4.496, 2.499, 16.774], [6.756, 9.416, 15.125], [9.016, 0.944, 22.479], [2.88, 5.12, 17.938], [0.863, 2.693, 14.506], [5.656, 4.413, 18.787], [3.765, 7.942, 22.481], [4.092, 2.697, 20.667], [7.876, 7.818, 18.347], [9.342, 9.696, 20.668], [4.245, 0.516, 16.93], [3.766, 4.445, 22.482], [10.067, 6.358, 16.454], [10.456, 0.946, 20.955], [10.832, 9.69, 16.769], [6.392, 3.091, 17.461], [5.874, 0.934, 18.414], [5.205, 0.946, 20.955], [6.574, 0.95, 22.429], [1.371, 6.2, 20.474], [9.342, 2.697, 20.666], [6.573, 7.949, 22.432], [1.383, 9.848, 18.494], [1.37, 9.699, 20.472], [5.588, 0.809, 15.076], [5.464, 6.325, 16.813], [7.871, 6.194, 22.058], [6.621, 9.699, 20.473], [5.281, 7.814, 18.873], [8.34, 2.544, 17.154], [9.016, 4.444, 22.481], [9.704, 4.328, 16.982], [2.048, 3.131, 18.344], [6.277, 5.927, 15.055], [10.259, 0.943, 14.864], [5.426, 8.134, 14.3], [3.168, 7.122, 15.695], [5.469, 9.338, 16.796], [8.092, 9.937, 16.886], [10.428, 8.653, 14.645], [9.702, 1.071, 16.982], [9.607, 6.342, 14.122]]}, "run_times": ["melt and quench of 2 cells with the learned potential PET-MAD, 64 runs (154 atoms): 2,725 to 5,747 s each on 4 vCPUs (AMD EPYC, Intel Xeon).", "r²SCAN relaxation in VASP, 128 runs (154 atoms): 889 to 4,118 s each on 16 vCPUs (AMD EPYC, Intel Xeon).", "HSE06 single point in VASP, 4 runs (154 atoms): 1,072 to 1,148 s each on 16 vCPUs (AMD EPYC, Intel Xeon)."]}